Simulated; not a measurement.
{"series": "Ions by the loss of X from Ti(NCO)X3, in the gas", "what_changes": "the ligand X", "about": "These values are gathered from the members' own records, and the series may have further members that aren't given here. A pair of members is compared in the methods that have both. The methods disagree on it if two put it in opposite orders, each by more than any stated margin, and it's otherwise too close to tell if one is within that margin. Signs are counted likewise. A percentage is null where the mean size is within the margin. Agreement between methods doesn't show that they're right.", "quantities": [{"quantity": "the threshold at 0 K of dissociative attachment, with the electron on what is lost, in eV", "methods_and_checks": ["A threshold is the least energy that an electron has to bring for the parts at rest, with no barrier or resonance calculated, and a negative one means that the step gives out energy. Single points in PySCF, in a triple-zeta basis with diffuse functions (quadruple zeta for CCSD(T)), on ωB97X-D3(BJ) structures, with a shared spin–orbit shift and, unless the value is vertical, zero-point energy. A member may never have been made. Each ion has the lowest form that any start reached. Other isomers weren't searched for, and may lie lower. Thresholds of attachment aren't checked against measurements."], "members": [{"member": "e⁻ + TiCl3(NCO) → TiCl2(NCO) + Cl⁻ (X = Cl)", "note": "ωB97M-V is 0.39 eV from CCSD(T) for this value, so the main value is unsure. CCSD(T) is unsure, since its triples move it by 0.62 eV for this value.", "ωB97M-V": 0.09, "PBE0-D3(BJ)": 0.34, "r²SCAN-D4": 0.65, "B2GP-PLYP-D3(BJ)": 0.55, "CCSD(T)": 0.49}, {"member": "e⁻ + Ti(NCO)(NMe2)3 → Ti(NCO)(NMe2)2 + NMe2⁻ (X = NMe2, dimethylamido)", "ωB97M-V": 2.77, "PBE0-D3(BJ)": 2.86, "r²SCAN-D4": 2.98, "B2GP-PLYP-D3(BJ)": 3.19}, {"member": "e⁻ + Ti(NCO)(OMe)3 → Ti(NCO)(OMe)2 + OCH3⁻ (X = OMe, methoxo)", "ωB97M-V": 2.39, "PBE0-D3(BJ)": 2.49, "r²SCAN-D4": 2.73, "B2GP-PLYP-D3(BJ)": 2.69}], "agreement": {"margin": 0.05, "all methods": {"on_each_member's_sign": {"agree": 3, "disagree": 0}, "on_each_pair's_order": {"agree": 3, "disagree": 0}}, "PBE0-D3(BJ) against ωB97M-V": {"on_each_member's_sign": {"agree": 3, "disagree": 0}, "on_each_pair's_order": {"agree": 3, "disagree": 0}, "mean_difference": 0.147, "mean_absolute_difference_as_percent_of_the_mean_size": 8.4, "mean_absolute_difference_in_changes_between_members_as_percent_of_their_mean_size": 6.0}, "r²SCAN-D4 against ωB97M-V": {"on_each_member's_sign": {"agree": 3, "disagree": 0}, "on_each_pair's_order": {"agree": 3, "disagree": 0}, "mean_difference": 0.37, "mean_absolute_difference_as_percent_of_the_mean_size": 21.1, "mean_absolute_difference_in_changes_between_members_as_percent_of_their_mean_size": 13.1}, "B2GP-PLYP-D3(BJ) against ωB97M-V": {"on_each_member's_sign": {"agree": 3, "disagree": 0}, "on_each_pair's_order": {"agree": 3, "disagree": 0}, "mean_difference": 0.393, "mean_absolute_difference_as_percent_of_the_mean_size": 22.5, "mean_absolute_difference_in_changes_between_members_as_percent_of_their_mean_size": 6.0}}}, {"quantity": "the threshold at 0 K of dissociative ionisation, in eV", "methods_and_checks": ["A threshold is the least energy that an electron has to bring for the parts at rest, with no barrier or resonance calculated, and a negative one means that the step gives out energy. Single points in PySCF, in a triple-zeta basis with diffuse functions (quadruple zeta for CCSD(T)), on ωB97X-D3(BJ) structures, with a shared spin–orbit shift and, unless the value is vertical, zero-point energy. A member may never have been made. Each ion has the lowest form that any start reached. Other isomers weren't searched for, and may lie lower. The check that follows covers only the members that are marked as within it. On 16 measured thresholds of dissociative ionisation (of halomethanes, three hydrides and three carbonyls), ωB97M-V is off by a mean of 0.25 eV (2.1%), which passes the limit of 3% that was set beforehand, as do its trends."], "members": [{"member": "e⁻ + TiCl3(NCO) → TiCl2(NCO)⁺ + Cl + 2 e⁻ (X = Cl)", "ωB97M-V": 12.56, "PBE0-D3(BJ)": 12.55, "r²SCAN-D4": 12.6, "B2GP-PLYP-D3(BJ)": 12.54, "CCSD(T)": 12.59}, {"member": "e⁻ + Ti(NCO)(NMe2)3 → Ti(NCO)(NMe2)2⁺ + NMe2 + 2 e⁻ (X = NMe2, dimethylamido)", "ωB97M-V": 9.8, "PBE0-D3(BJ)": 9.66, "r²SCAN-D4": 9.57, "B2GP-PLYP-D3(BJ)": 9.8}, {"member": "e⁻ + Ti(NCO)(OMe)3 → Ti(NCO)(OMe)2⁺ + OCH3 + 2 e⁻ (X = OMe, methoxo)", "ωB97M-V": 11.22, "PBE0-D3(BJ)": 11.07, "r²SCAN-D4": 11.06, "B2GP-PLYP-D3(BJ)": 11.22}], "agreement": {"margin": 0.05, "all methods": {"on_each_member's_sign": {"agree": 3, "disagree": 0}, "on_each_pair's_order": {"agree": 3, "disagree": 0}}, "PBE0-D3(BJ) against ωB97M-V": {"on_each_member's_sign": {"agree": 3, "disagree": 0}, "on_each_pair's_order": {"agree": 3, "disagree": 0}, "mean_difference": -0.1, "mean_absolute_difference_as_percent_of_the_mean_size": 0.9, "mean_absolute_difference_in_changes_between_members_as_percent_of_their_mean_size": 5.1}, "r²SCAN-D4 against ωB97M-V": {"on_each_member's_sign": {"agree": 3, "disagree": 0}, "on_each_pair's_order": {"agree": 3, "disagree": 0}, "mean_difference": -0.117, "mean_absolute_difference_as_percent_of_the_mean_size": 1.3, "mean_absolute_difference_in_changes_between_members_as_percent_of_their_mean_size": 9.8}, "B2GP-PLYP-D3(BJ) against ωB97M-V": {"on_each_member's_sign": {"agree": 3, "disagree": 0}, "on_each_pair's_order": {"agree": 3, "disagree": 0}, "mean_difference": -0.00667, "mean_absolute_difference_as_percent_of_the_mean_size": 0.1, "mean_absolute_difference_in_changes_between_members_as_percent_of_their_mean_size": 0.7}}}, {"quantity": "the threshold at 0 K of dissociative attachment, with the electron on what remains, in eV", "methods_and_checks": ["A threshold is the least energy that an electron has to bring for the parts at rest, with no barrier or resonance calculated, and a negative one means that the step gives out energy. Single points in PySCF, in a triple-zeta basis with diffuse functions (quadruple zeta for CCSD(T)), on ωB97X-D3(BJ) structures, with a shared spin–orbit shift and, unless the value is vertical, zero-point energy. A member may never have been made. Each ion has the lowest form that any start reached. Other isomers weren't searched for, and may lie lower. Thresholds of attachment aren't checked against measurements."], "members": [{"member": "e⁻ + TiCl3(NCO) → TiCl2(NCO)⁻ + Cl (X = Cl)", "note": "ωB97M-V is 0.50 eV from CCSD(T) for this value, so the main value is unsure. CCSD(T) is unsure, since its triples move it by 0.98 eV for this value.", "ωB97M-V": 1.48, "PBE0-D3(BJ)": 1.81, "r²SCAN-D4": 2.36, "B2GP-PLYP-D3(BJ)": 2.01, "CCSD(T)": 1.98}, {"member": "e⁻ + Ti(NCO)(NMe2)3 → Ti(NCO)(NMe2)2⁻ + NMe2 (X = NMe2, dimethylamido)", "ωB97M-V": 2.54, "PBE0-D3(BJ)": 2.6, "r²SCAN-D4": 2.83, "B2GP-PLYP-D3(BJ)": 3.1}, {"member": "e⁻ + Ti(NCO)(OMe)3 → Ti(NCO)(OMe)2⁻ + OCH3 (X = OMe, methoxo)", "note": "The singlet of Ti(NCO)(OMe)2⁻ lies too close to its triplet to be sure of its spin.", "ωB97M-V": 3.13, "PBE0-D3(BJ)": 3.18, "r²SCAN-D4": 3.57, "B2GP-PLYP-D3(BJ)": 3.6}], "agreement": {"margin": 0.05, "all methods": {"on_each_member's_sign": {"agree": 3, "disagree": 0}, "on_each_pair's_order": {"agree": 3, "disagree": 0}}, "PBE0-D3(BJ) against ωB97M-V": {"on_each_member's_sign": {"agree": 3, "disagree": 0}, "on_each_pair's_order": {"agree": 3, "disagree": 0}, "mean_difference": 0.147, "mean_absolute_difference_as_percent_of_the_mean_size": 6.2, "mean_absolute_difference_in_changes_between_members_as_percent_of_their_mean_size": 17.0}, "r²SCAN-D4 against ωB97M-V": {"on_each_member's_sign": {"agree": 3, "disagree": 0}, "on_each_pair's_order": {"agree": 3, "disagree": 0}, "mean_difference": 0.537, "mean_absolute_difference_as_percent_of_the_mean_size": 22.5, "mean_absolute_difference_in_changes_between_members_as_percent_of_their_mean_size": 35.8}, "B2GP-PLYP-D3(BJ) against ωB97M-V": {"on_each_member's_sign": {"agree": 3, "disagree": 0}, "on_each_pair's_order": {"agree": 3, "disagree": 0}, "mean_difference": 0.52, "mean_absolute_difference_as_percent_of_the_mean_size": 21.8, "mean_absolute_difference_in_changes_between_members_as_percent_of_their_mean_size": 5.5}}}]}